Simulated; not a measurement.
{"material": "amorphous Zn₅₄Ga₄₆ oxide", "nominal_atomic_percent": {"Ga": 20.63, "O": 55.16, "Zn": 24.22}, "how_its_cells_were_made": "The learned potential PET-MAD-S 1.6 cooled 6 melts of about 97 atoms (starting temperature 2800 to 3300 K) at 63 to 180 K/ps, with its pressure corrected to DFT's, to 45% of their starting temperature, and then to 300 K in a few ps. VASP, in r²SCAN+rVV10 without spin, then relaxed each glass's atoms and volume at 0 K. Springs kept the hot anions from pairing. So fast a quench leaves more disorder than a real glass has, and the composition may really crystallise or unmix.", "cell": "Number 5 of 6. One cell's values scatter about the glass's.", "atoms_in_the_cell": {"Ga": 20, "O": 54, "Zn": 24}, "structure": {"method": "A learned potential's quench, last relaxed in r²SCAN+rVV10 by our DFT code.", "cubic_cell_side_angstrom": 10.579, "positions_angstrom": {"Ga": [[4.12, 6.74, 1.08], [7.27, 7.66, 1.82], [9.95, 0.8, 6.41], [8.22, 10.16, 3.87], [5.9, 6.87, 6.36], [0.51, 0.74, 9.14], [0.13, 6.79, 9.29], [0.62, 10.26, 3.48], [2.13, 7.69, 4.27], [1.04, 4.19, 0.05], [0.23, 3.95, 4.93], [7.05, 0.43, 8.23], [5.95, 4.2, 4.36], [3.73, 2.95, 9.54], [4.75, 2.41, 6.92], [2.2, 4.78, 2.75], [6.13, 8.17, 9.42], [4.63, 10.0, 5.98], [1.76, 8.63, 10.54], [5.45, 1.27, 3.53]], "O": [[2.89, 8.15, 1.32], [10.52, 8.0, 0.18], [1.56, 3.33, 3.75], [9.18, 3.07, 1.87], [1.02, 0.48, 5.18], [7.63, 4.35, 3.7], [2.12, 0.43, 2.66], [7.22, 1.13, 3.98], [4.72, 6.94, 9.97], [3.31, 9.47, 7.17], [6.1, 3.26, 5.93], [5.16, 3.61, 8.54], [4.15, 6.24, 7.06], [0.4, 2.11, 7.87], [2.57, 5.94, 4.11], [0.11, 10.13, 7.73], [9.61, 0.24, 2.77], [5.83, 8.64, 5.78], [8.62, 6.44, 2.2], [0.93, 5.33, 1.53], [9.7, 0.3, 10.25], [6.59, 4.36, 0.46], [1.85, 7.43, 9.12], [5.02, 3.06, 3.24], [5.55, 7.11, 2.17], [10.28, 5.66, 4.46], [4.08, 2.12, 0.54], [8.37, 1.28, 7.3], [2.01, 10.41, 10.04], [0.9, 2.34, 0.2], [7.6, 9.24, 8.35], [4.22, 0.85, 4.86], [6.86, 1.42, 9.78], [3.31, 1.74, 8.2], [8.13, 4.05, 8.01], [0.67, 4.54, 6.68], [3.3, 3.27, 6.03], [7.81, 6.79, 5.9], [0.73, 8.39, 3.27], [9.7, 7.12, 7.79], [2.43, 4.22, 9.35], [5.15, 9.73, 9.69], [9.13, 9.87, 5.44], [7.32, 8.69, 3.33], [9.58, 2.58, 5.28], [5.17, 0.1, 2.16], [3.62, 5.0, 1.55], [1.54, 7.74, 6.03], [10.31, 5.03, 9.63], [5.35, 5.88, 4.8], [7.47, 8.21, 0.13], [3.63, 8.74, 4.19], [5.54, 0.69, 7.14], [6.47, 6.75, 8.17]], "Zn": [[3.54, 5.14, 5.58], [7.88, 2.87, 6.39], [3.57, 9.65, 2.45], [0.14, 6.43, 6.21], [9.69, 1.51, 1.08], [8.07, 4.6, 1.64], [10.01, 3.76, 8.14], [5.43, 7.92, 3.92], [8.41, 6.09, 4.2], [4.93, 5.5, 8.76], [8.55, 2.52, 3.56], [1.98, 3.26, 7.5], [2.32, 1.31, 0.99], [1.47, 9.64, 6.51], [10.5, 6.99, 2.02], [8.17, 5.91, 7.71], [2.51, 1.78, 4.54], [8.92, 9.22, 9.96], [8.43, 8.58, 6.69], [5.62, 0.59, 0.38], [3.67, 10.5, 8.79], [5.09, 3.71, 1.41], [2.9, 7.56, 7.55], [7.01, 3.33, 9.48]]}}, "density": {"method": "The volume that VASP's r²SCAN+rVV10 gave after the learned potential's quench.", "known_error": "It was 4% from the measured density (root mean square) in 45 oxide glasses and dense films.", "g_per_cm3": 5.37}, "thermal_conductivity": {"method": "Calculated by the harmonic theory of Allen and Feldman, in r²SCAN+rVV10 without spin, by our plane-wave PAW DFT code. That relaxed the cell's atoms again at its volume, to 0.003 eV/Å, and found its force constants by perturbation theory, at 500 eV and Γ. They were interpolated to 4×4×4 wavevectors, with the long-ranged forces of the Born charges. A mode's diffusivity sums its couplings to the others by the heat flux, and we gave that sum's delta function a Gaussian's standard deviation of 1 meV, which is four spacings of the lower half of the modes. The modes have Bose–Einstein statistics, and the structure is frozen at every temperature. Anharmonicity, the long free paths of sound waves, any electrons' heat and a film's interfaces are left out.", "known_error": "It usually reads low, and it failed its check on films. For about 55 bulk oxide glasses at room temperature, it gave a median 0.8 of the measured value, and 0.65 to 1.1 for eight in ten. About a quarter of those were measured as diffusivities, which we multiplied by our own heat capacities. For 19 oxide and nitride films the median was 0.8 too, but that range was 0.5 to 1.6, and it predicted the changes between one laboratory's films no better than assuming none. In–Zn and In–Ga–Zn oxides read 0.45 to 0.75, and no oxide of Hf or Zr could be checked. Other temperatures are nearly unchecked, and the cold values can be much lower still, as Si₃N₄'s was at 100 K.", "at_300_k_w_per_m_k": 0.77, "along_x_y_and_z_at_300_k_w_per_m_k": [0.749, 0.796, 0.765], "by_temperature_w_per_m_k": {"100 K": 0.47, "150 K": 0.597, "200 K": 0.678, "250 K": 0.732, "300 K": 0.77, "400 K": 0.815, "500 K": 0.84, "600 K": 0.855}}, "dielectric_response": {"method": "Perturbation theory in r²SCAN+rVV10 by our DFT code, on a shifted 2×2×2 mesh, with the ions' part from the harmonic modes at Γ. One soft mode can dominate that part in a cell.", "known_error": "These weren't themselves checked against measurements. In 356 oxide cells both constants were a median 2% above those of a method in VASP, whose static constant erred by about 25% against measured oxides. That one was 1.6 to 1.8 times too high for five of nine films with much La or Zr, and only 0.4 to 0.6 of the four highest measured constants, those of Nb₂O₅, SrTa₂O₆, LaLuO₃ and a bismuth borate.", "electronic_dielectric_constant": 3.81, "static_dielectric_constant": 11.4, "mean_born_charges_e": {"Ga": 2.85, "O": -1.99, "Zn": 2.09}}, "notes_on_the_results": {"remarks": ["1 of the 6 melts showed Bragg peaks at first, and ended amorphous only when cooled again, faster."]}, "run_times": ["r²SCAN+rVV10 relaxation, perturbation theory with a field and Allen–Feldman sums in our DFT code (98 atoms): 803 s on 16 vCPUs (AMD EPYC)."]}